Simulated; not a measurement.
{"formula": "K4CuP2S8", "space_group": "P-1", "property": "band gap", "method": {"name": "HSE06, without phonons or spin–orbit coupling", "program": "dft", "known_error": "In our tests on 44 magnetic insulators of 3d metals, HSE06 missed the measured gap, mostly an edge of absorption, by 0.7 eV on average, and was usually too wide."}, "notes": ["Whether the gap is direct is judged in the zone of the magnetic cell, which is twice as large as the crystal's primitive cell and folds its bands.", "The remaining notes are on the crystal's structure and ground state.", "r²SCAN+rVV10 can choose the wrong magnetic order, or give one to a crystal that really has none."], "structure": {"cell": {"a": 6.388, "b": 6.734, "c": 8.931, "alpha": 87.93, "beta": 80.53, "gamma": 83.99}, "sites": [["K", "2i", 0.2521, 0.7798, 0.5209], ["K", "2i", 0.3074, 0.3358, 0.1429], ["Cu", "1a", 0, 0, 0], ["P", "2i", 0.1666, 0.2722, 0.7409], ["S", "2i", 0.1408, 0.8087, 0.188], ["S", "2i", 0.2071, 0.5385, 0.8219], ["S", "2i", 0.2431, 0.2611, 0.5119], ["S", "2i", 0.3269, 0.0451, 0.8542]], "relaxed_in": "r²SCAN+rVV10", "starting_structure": "a calculated one from the Open Quantum Materials Database"}, "values": {"band_gap_eV": 1.92, "gap_type": "indirect", "least_direct_gap_eV": 1.96, "sizes_of_the_largest_moments_within_atomic_spheres_μB": {"Cu": 0.46}}, "ground_state": {"method": "r²SCAN+rVV10", "program": "dft", "energy_above_hull_meV_per_atom": 7, "band_gap_eV": 0.82, "magnetic_order": "antiferromagnetic"}, "run_times": {"this_property": ["HSE06 single point with band energies (30 atoms, 12 k-points, bands at 9 k-points, spin-polarised): 68 s on 32 vCPUs (Intel Xeon)."]}}